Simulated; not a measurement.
{"formula": "MnIn2SnO6", "space_group": "R-3", "property": "band gap and magnetic moments under pressure", "method": {"name": "r²SCAN+U (U = 1.7 eV on Mn), from cells of slightly less and more volume with the shape and atoms relaxed, at 0 K", "program": "dft", "known_error": "In our tests of r²SCAN on nine mostly stiff crystals without moments, the gap's dE/d ln V was on average 1.0 eV from the measured one and its dE/dP 7 meV per GPa, though a soft crystal's error per GPa can be many times that, and those tests say nothing of a magnet's slopes."}, "notes": ["The slopes leave out spin–orbit coupling, which can change them.", "The remaining notes are on the crystal's structure and ground state.", "In our tests on oxides of divalent Mn or Ni, the gap in r²SCAN with a U was mostly too narrow, by up to 1.8 eV.", "r²SCAN+U can choose the wrong magnetic order, or give one to a crystal that really has none."], "structure": {"cell": {"a": 5.496, "c": 14.967}, "sites": [["Mn", "3a", 0, 0, 0], ["In", "6c", 0, 0, 0.2014], ["Sn", "3b", 0, 0, 0.5], ["O", "18f", 0.0109, 0.3753, 0.7613]], "relaxed_in": "r²SCAN+U (U = 1.7 eV on Mn)", "starting_structure": "a calculated one from the Open Quantum Materials Database"}, "values": {"gap_slope_with_pressure_meV_per_GPa": -65.5, "gap_slope_with_log_volume_eV": 6.65, "least_direct_gap_slope_with_log_volume_eV": 6.7, "log_moment_slope_with_log_volume": 0.05, "hydrostatic_bulk_modulus_GPa": 101}, "ground_state": {"method": "r²SCAN+U", "program": "dft", "energy_above_hull_meV_per_atom": 89, "band_gap_eV": 0.9, "band_gap_with_spin_orbit_eV": 0.9, "magnetic_order": "antiferromagnetic"}, "notes_on_the_results": {"notes": ["With 2% less and more volume (steps of 0.02 in ln V), and the shape and atoms relaxed, in the same magnetic order, the pressure changes by +2.12 and −1.94 GPa, which is a bulk modulus of 101 GPa. Each 1% of volume changes a by 0.15% and c by 0.69%.", "The r²SCAN+U gap changes by −133 meV when squeezed and by +133 meV when stretched, so dE/d ln V is 6.65 eV and dE/dP is −65.5 meV per GPa.", "The least direct gap changes by −134 meV when squeezed and by +134 meV when stretched, so its dE/d ln V is 6.70 eV and its dE/dP is −66.1 meV per GPa.", "The integral of the spin density's size, which is 0.50 μB per atom, changes by −0.10% when squeezed and by +0.10% when stretched, so d ln m/d ln V is 0.05."]}, "run_times": {"this_property": ["r²SCAN+U relaxation in a fixed cell, 5 runs (20 atoms, 196 k-points, spin-polarised): from 15 s to 35 s (both of those: 4 steps) on 16 vCPUs, summing to 2.1 min.", "r²SCAN+U single point with band energies, 3 runs (20 atoms, 196 k-points, bands at 42 k-points, spin-polarised): 9 to 27 s each on 16 vCPUs, summing to 59 s.", "Together these used 50 vCPU-minutes."]}}